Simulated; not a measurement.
{"formula": "Mg3Al2Si3O12", "space_group": "Ia-3d", "property": "the electronic and static permittivities, Born charges and optical vibrations at Γ", "method": {"name": "the dielectric response, starting from the crystal as relaxed in r²SCAN+rVV10", "program": "our DFT code", "run_in": "r²SCAN+rVV10", "as_run": ["Our DFT code calculated the response to a field by perturbation theory in r²SCAN, and the vibrations at Γ from displacements in r²SCAN+rVV10, for the relaxed crystal."], "by_quantity": ["birefringence: r²SCAN, of the electrons alone, at long wavelengths; in size", "electronic permittivity: r²SCAN", "refractive index: r²SCAN, of the electrons alone, at long wavelengths"], "in_general": "Perturbation theory gives the electronic permittivity and, except in most magnets, the Born charges. Where it can't take the ground state's functional, another stands in. Harmonic vibrations give the ions' part. Against measurements, r²SCAN's electronic permittivity was typically 5% off (HSE06's 2%), at worst 31% high or 66% low, and the top frequency 3%. Across 120 crystals, r²SCAN's static permittivity was typically 4% off below 20, and 21% above. Our DFT code gives the electrons' response and force constants. A repeat uses VASP. Our own scripts take slopes where runs give only forces or Berry phases, impose symmetry and sum rules, find the modes, and apply Gonze and Lee's formulas."}, "notes": ["Our DFT code calculated the response to a field by perturbation theory in r²SCAN, and the vibrations at Γ from displacements in r²SCAN+rVV10, for the relaxed crystal."], "structure": {"cell": {"a": 11.423}, "sites": [["Mg", "24c", 0.125, 0, 0.25], ["Al", "16a", 0, 0, 0], ["Si", "24d", 0.375, 0, 0.25], ["O", "96h", 0.0329, 0.5511, 0.3468]], "relaxed_in": "r²SCAN+rVV10", "starting_structure": "a measured one from the Crystallography Open Database"}, "values": {"electronic_permittivity": "2.92 (in r²SCAN)", "static_permittivity": 12.3, "refractive_index": "1.707 (in r²SCAN)", "birefringence": "0 (in r²SCAN)", "lowest_optical_vibration_at_Γ_in_cm⁻¹": 132, "highest_vibration_at_Γ_without_the_longitudinal_shift_in_cm⁻¹": 1072, "highest_vibration_at_Γ_with_the_longitudinal_shift_in_cm⁻¹": 1072}, "notes_on_the_results": {"notes": ["Electronic permittivity ε∞, with the ions held: 2.92. Well below the gap and above the vibrations, the mean gives a refractive index of 1.707.", "Born charges in e, as means over directions: Mg +2.26 (principal values +1.97, +2.39 and +2.40), Al +3.10 (principal values +2.73, +3.29 and +3.29), Si +3.08, O −1.85 (principal values −2.38, −1.61 and −1.56).", "Static permittivity, with the ions free and the cell held: 12.3. Of the 9.35 that the ions add to the mean, 2.82 comes from the vibration at 136 cm⁻¹ (kinetic energy 62% Mg, 20% O and 12% Al), 2.01 from that at 196 cm⁻¹ (80% Mg and 12% O) and 1.30 from that at 340 cm⁻¹ (43% Mg, 40% O and 12% Si). The polar vibrations' mean frequency, weighted by what each adds and taken over inverse squares, is 200 cm⁻¹.", "Optical vibrations at Γ, without the longitudinal shift, run from 132 to 1072 cm⁻¹, and number 237. The lowest one's kinetic energy is 79% Mg and 18% O, and the highest one's 62% O and 37% Si. With the field that a long polar wave brings, the polar vibrations reach 1062 cm⁻¹ at most, so the highest frequency is still the 1072 of one that isn't polar."]}, "run_times": {"this_calculation": ["Our DFT code, r²SCAN+rVV10 finite-difference Γ-point phonons with their ground state (80 atoms, 3×3×3 k-mesh): 5.0 min on 16 vCPUs (AMD EPYC).", "Our DFT code, r²SCAN DFPT permittivity and Born charges with their ground state (80 atoms, 3×3×3 k-mesh, 3×3×3 k-mesh for the density and further k-points of its own for the field's response): 41 s on 16 vCPUs (AMD EPYC).", "Together these used 91 vCPU-minutes."]}}